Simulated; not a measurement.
{"formula": "CsAcVS4", "space_group": "P2_1/m", "property": "effective masses", "method": {"name": "r²SCAN+rVV10 without spin–orbit coupling or phonons, as the bare bands' conductivity masses, averaged over each edge's carriers at 300 K", "program": "The DFT code and BoltzTraP2 26.3.1"}, "notes": ["A carrier's mass is the harmonic mean over directions.", "The distance to the next band is the least at one k-point, among the states within 0.1 eV of the edge.", "The masses are averaged over magnetic domains.", "The moments are held in their order, which a real crystal may have lost at 300 K. Another order, even of nearly the same energy, can halve or double a heavy mass.", "Values are capped at 50 mₑ. A heavier mass is only rough, and the interpolation's noise can make it far too light.", "The remaining notes are on the crystal's structure and ground state.", "Without a U, the gap in r²SCAN+rVV10 of a compound with moments on an open d shell can be several times too narrow.", "r²SCAN+rVV10 can choose the wrong magnetic order, or give one to a crystal that really has none."], "caution": "Some of these results are doubtful; see the notes after them.", "structure": {"cell": {"a": 6.866, "b": 6.784, "c": 9.431, "beta": 108.38}, "sites": [["Cs", "2e", 0.2285, 0.25, 0.4373], ["Ac", "2e", 0.2669, 0.25, 0.9521], ["V", "2e", 0.7126, 0.25, 0.8233], ["S", "2e", 0.8903, 0.25, 0.062], ["S", "2e", 0.8951, 0.25, 0.6717], ["S", "4f", 0.5041, 0.0006, 0.2132]], "relaxed_in": "r²SCAN+rVV10", "starting_structure": "a calculated one from the Alexandria database"}, "values": {"electron_mass_mₑ": 43, "electron_masses_by_direction_mₑ": {"at 7° from a": 22, "along b": "over 50", "at 7° from the normal to the ab plane": "over 50"}, "electron_density_of_states_mass_mₑ": 13, "effective_density_of_conduction_states_at_300_K_per_cm3": 1.2e+21, "distance_to_the_next_conduction_band_of_its_spin_eV": 0.02, "hole_mass_mₑ": 5.5, "hole_masses_by_direction_mₑ": {"at 5° from a": 2.2, "along b": 22, "at 5° from the normal to the ab plane": 23}, "hole_density_of_states_mass_mₑ": 5.1, "effective_density_of_valence_states_at_300_K_per_cm3": 2.9e+20, "distance_to_the_next_valence_band_of_its_spin_eV": 0.03}, "ground_state": {"method": "r²SCAN+rVV10", "program": "dft", "energy_above_hull_meV_per_atom": 48, "magnetic_order": "antiferromagnetic"}, "notes_on_the_results": {"notes": ["Electrons: 21.8 mₑ at 7° from a, 56 along b and 150 at 7° from the normal to the ab plane, with a harmonic mean of 42.6. Their density-of-states mass, with all bands and valleys, is 13.1 mₑ. At the edge's own wavevector, the next band of its spin lies 0.08 eV higher. Among the states within 0.1 eV of the edge, that vertical distance falls to about 0.02 eV.", "HSE06 puts a band edge in another valley, so the masses may differ from these.", "The gap of these bands, 0.31 eV, is well under HSE06's, 1.90, but HSE06 can overstate the gaps of such compounds, so either may be the nearer.", "The real crystal may be a metal, without these band edges.", "The magnetic cell is twice as large as the crystal's primitive cell. That folds the bands, so the next band can be the same one, brought from another wavevector.", "The remaining notes are on the crystal's structure and ground state.", "The ground state's band edges weren't searched for again with spin–orbit coupling, so its gap with that may be too wide."], "on_the_method": {"known_error": "We have no test on magnets or on bands as narrow as its electrons' and holes', whose masses depend strongly on the functional, and whose real carriers often hop as small polarons."}}, "run_times": {"this_property": ["r²SCAN+rVV10 single point with band energies, 6 runs (28 atoms, 48 k-points, spin-polarised): from 2.5 min (bands at 46 k-points) to 18 min (bands at 320 k-points) on 16 vCPUs, summing to 46 min.", "BoltzTraP2, band interpolation and Boltzmann transport (28 atoms, 12 bands, 327 irreducible k-points): 7 s on 4 vCPUs (AMD EPYC).", "Together these used 12 vCPU-hours."]}}